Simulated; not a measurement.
{"property": "the formation energy and dipole of a step, from a vicinal face", "crystal": "fcc Ir", "terrace": "(100)", "step": "the step along [010]", "vicinal_face": "(701)", "PBEsol_sizes_ang": {"terraces' width": 13.42, "step's period": 3.84, "step's height": 1.92}, "series": ["The step along [010] on Ir(100), by the terraces' width", "The step along [010] between (100) terraces, on the (701) faces of fcc crystals, by the crystal"], "method": "Plane-wave PAW DFT in VASP 6.6.1, in r²SCAN+rVV10, PBEsol, RPBE and LDA, with the dataset Ir (made for PBE), a cutoff of 400 eV and 0.3 eV of first-order Methfessel–Paxton smearing, from which the energies are extrapolated to none. In rVV10, b is 11.95. PBEsol relaxed the atoms, keeping their symmetry, until no force passed 0.008 eV/Å, with rough real-space projectors and 16 k-points in the whole zone. Each method's energy is a single point on that structure, stretched to the method's own bulk lattice, on 80 k-points in PBEsol and as dense a mesh in the others. Each slab's energy includes a small correction for the truncation of its Ewald sum. The runs have no spin. There is no spin–orbit, zero-point or thermal term. No reconstruction was tried, though some real faces and edges have one.", "definitions": "A vicinal face is a regular staircase of terraces and steps, each one layer high. The step's energy is the face's energy less that of its terraces, for each period or length of step, so it includes the steps' interaction at this spacing. The terraces' part is read from a straight line through the energies of relaxed flat slabs of 4 to 14 layers, whose single points have 1682 k-points, at as many Ir atoms for the area projected on the terrace. That fit, and the mean that gives the terrace's work function, weight the thicker slabs more. The dipole is the fall in the work function from the flat terrace's, times the face's area for each period of step and the vacuum's permittivity, and is positive with its positive end outward. Each slab was cut from the bulk crystal with a centre of inversion, so that its two faces are alike, and no atom is held. Lengths are in Å, and atoms are listed from the outermost in. Neighbours are those within 3.25 Å as cut. An atom's move and the mean change in its distances to them are from the slab as cut. Its d centre is the mean energy of its filled d states, relative to the Fermi level.", "known_errors": "This method missed our check against 13 measured step energies, some of which are free energies at high temperature. r²SCAN+rVV10's median error was 17% (PBEsol 11%, LDA 14%, RPBE 41%), within our mark of 20%, but only 61% of clearly different pairs came in the right order, where we asked for 80%. Its eight values on Cu, Ag, Pt and Pb were all within 20%, and two on TiN(100) within 31%. On Nb(110) it was five times the measured value, whose surface probably held oxygen. Its dipoles were 28% under the measured one on Cu(111), and 76% under on Pt(111). In PBEsol tests, steps' energies on Cu(111), Cu(100), Ru(0001), Mo(110) and Ir(111) stayed within ±1.5% in slabs 16 to 24 Å thick. Al's were up to 17% higher at 18 Å than at 24 Å with a denser k-mesh and wider smearing, and their dipoles were up to 3.5 times as large, or of the other sign. From 24 to 36 Å, four of Al's then stayed within ±3%, though their dipoles still moved by 10 to 28%. One on Ir(110) varied by ±9% from 18 to 30 Å, one on Pb(100) by ±10% from 18 to 24 Å, and one on Pb(111) by ±13% from 18 to 36 Å. On wide terraces of Cu and Ag, a k-mesh 1.7 times as dense each way moved them by 1 to 3%. Relaxing in each method moved those on Cu, Ru, Mo and TiN(100) by at most 0.5%. None of 13 steps found a lower structure when shaken in a cell twice as long.", "step_energy_meV_per_period": {"r²SCAN+rVV10": 515, "PBEsol": 537, "RPBE": 407, "LDA": 565}, "step_energy_meV_per_ang": {"r²SCAN+rVV10": 133.9, "PBEsol": 140.1, "RPBE": 104.6, "LDA": 147.7}, "agreement": "The methods agree on its sign, and their range is 31% of their mean.", "changes_in_PBEsol's_energy_per_period_in_numerical_checks": {"a slab about 13 Å thick in place of 18": "+17 meV (3%)", "a k-mesh about 1.25 times as coarse each way": "-7 meV (1%)", "the two flat slabs of the nearest thicknesses in place of the line through all": "+31 meV (6%)"}, "trial_with_spin": "In r²SCAN+rVV10, on the relaxation's k-mesh and begun with 1 μB on each transition-metal atom, the thinner slab kept no moment over 0.05 μB.", "vicinal_face's_surface_energy_J_per_m2": {"r²SCAN+rVV10": 3.651, "PBEsol": 3.44, "RPBE": 2.728, "LDA": 3.593}, "vicinal_face's_work_function_eV": {"r²SCAN+rVV10": 5.51, "PBEsol": 5.49, "RPBE": 5.22, "LDA": 5.72}, "step_dipole_debye_per_period": {"r²SCAN+rVV10": 0.292, "PBEsol": 0.269, "RPBE": 0.261, "LDA": 0.26}, "change_in_PBEsol's_dipole_on_the_thinner_slab": "+0.004 debye (2%)", "in_PBEsol": {"missing_neighbours_per_period_beyond_the_terraces'": 2.0, "estimate_from_the_terrace's_energy_and_square_roots_of_neighbour_counts_meV_per_period": 848, "fall_in_the_step's_energy_by_relaxation_meV_per_period": 163, "slab": {"face": "(701)", "atoms": {"Ir": 66}, "thickness_in_the_terrace's_layers": 9.4, "cell_ang": [[3.835, 0.0, 0.0], [0.0, 13.56, 0.0], [0.0, 0.0, 29.6]], "upper_face's_atoms_that_lack_neighbours": ["Ir at 2.88 7.40 23.44; 6 neighbours; moved by +0.00 -0.06 -0.17; bonds -3.4%; d centre -2.72 eV", "Ir at 0.96 5.58 23.21; 8 neighbours; moved by +0.00 +0.02 -0.13; bonds -1.9%; d centre -3.05 eV", "Ir at 2.88 3.70 22.96; 8 neighbours; moved by +0.00 +0.03 -0.11; bonds -1.3%; d centre -2.95 eV", "Ir at 0.96 1.77 22.71; 8 neighbours; moved by +0.00 +0.00 -0.09; bonds -1.2%; d centre -2.93 eV", "Ir at 2.88 13.44 22.44; 8 neighbours; moved by +0.00 +0.01 -0.09; bonds -1.4%; d centre -2.97 eV", "Ir at 0.96 11.54 22.18; 8 neighbours; moved by +0.00 +0.01 -0.08; bonds -1.3%; d centre -2.96 eV", "Ir at 2.88 9.62 21.97; 9 neighbours; moved by +0.00 -0.01 -0.02; bonds -1.0%; d centre -3.21 eV", "Ir at 0.96 7.77 21.75; 11 neighbours; moved by +0.00 +0.04 +0.03; bonds -0.8%; d centre -3.73 eV"]}}, "terrace's_surface_energy_J_per_m2": {"r²SCAN+rVV10": 3.528, "PBEsol": 3.308, "RPBE": 2.632, "LDA": 3.453}, "terrace's_work_function_eV": {"r²SCAN+rVV10": 5.72, "PBEsol": 5.68, "RPBE": 5.4, "LDA": 5.91}, "bulk_lattices_ang": {"r²SCAN+rVV10": {"a": 3.848}, "PBEsol": {"a": 3.835}, "RPBE": {"a": 3.888}, "LDA": {"a": 3.826}}, "run_times": ["r²SCAN+rVV10 fit of a bulk lattice, in VASP (1 atoms): 113 s on 16 vCPUs (AMD EPYC).", "PBEsol fit of a bulk lattice, in VASP (1 atoms): 34 s on 16 vCPUs (AMD EPYC).", "RPBE fit of a bulk lattice, in VASP (1 atoms): 33 s on 16 vCPUs (AMD EPYC).", "LDA fit of a bulk lattice, in VASP (1 atoms): 56 s on 16 vCPUs (AMD EPYC).", "PBEsol relaxation of a slab, in VASP, 2 runs (47 to 66 atoms): 665 to 1,095 s each on 32 vCPUs (AMD EPYC).", "r²SCAN+rVV10 single point of a slab, in VASP, 2 runs (47 to 66 atoms): 876 to 7,004 s each on 32 vCPUs (AMD EPYC).", "PBEsol relaxation of a slab, in VASP, 11 runs (4 to 14 atoms): 52 to 1,375 s each on 16 vCPUs (AMD EPYC, Intel Xeon).", "r²SCAN+rVV10 single point of a slab, in VASP, 13 runs (4 to 14 atoms): 196 to 3,228 s each on 16 vCPUs (AMD EPYC, Intel Xeon).", "PBEsol single point of a slab, in VASP, 4 runs (47 to 66 atoms): 1,685 to 3,430 s each on 32 vCPUs (AMD EPYC, Intel Xeon).", "PBEsol single point of a slab, in VASP, 19 runs (4 to 14 atoms): 46 to 1,279 s each on 16 vCPUs (AMD EPYC, Intel Xeon).", "RPBE single point of a slab, in VASP, 2 runs (66 atoms): 2,960 to 3,250 s each on 32 vCPUs (Intel Xeon).", "RPBE single point of a slab, in VASP, 13 runs (4 to 14 atoms): 70 to 662 s each on 16 vCPUs (AMD EPYC, Intel Xeon).", "LDA single point of a slab, in VASP, 2 runs (66 atoms): 2,627 to 3,099 s each on 32 vCPUs (AMD EPYC, Intel Xeon).", "LDA single point of a slab, in VASP, 17 runs (4 to 14 atoms): 51 to 908 s each on 16 vCPUs (AMD EPYC, Intel Xeon)."]}